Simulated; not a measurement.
{"material": "amorphous TeO₂", "defect": "H in place of O", "method": "These results are calculated by density functional theory, in the hybrid HSE06 unless a key names another functional. The film is modelled by 6 periodic cells, with no surface, which were chosen from 8 for a low energy and a wide gap. First the learned potential PET-MAD-S 1.6 quenched them from the melt at about 50 K/ps, with springs to keep hot anions from pairing. r²SCAN then aged each by keeping whichever of over 100 local disturbances lowered it, and r²SCAN+rVV10 relaxed it to zero stress. Plain r²SCAN then relaxed its atoms once more. Each site is a random O atom of a cell. The film only relaxes about the defect, and isn't melted or annealed with it, so an impurity that was there during growth may be bonded otherwise. Our plane-wave PAW DFT code relaxed each charge at fixed volume and spin, first in r²SCAN (500 eV) from distorted starts and from the neighbouring charges' structures, and then in HSE06 (450 eV) from the best of those, at Γ. Spin–orbit coupling and zero-point motion are left out. Charged cells have Kumagai and Oba's correction, and vertical levels that of Gake et al., both in our own code, with the film's dielectric constants from perturbation theory in r²SCAN, at Γ in one to three of its cells.", "known_error": "In our tests, mostly on vacancies, H and main-group guests in oxides and nitrides, a site's thermodynamic level in HSE06 moved by 0.05 eV in VASP at the same structures (root mean square), by 0.2 in a cell four times as large, and by 0.2 with 60% more starts, which moved a mean of six sites by 0.1. Most hardly moved, and a few by 1 eV or more. Those starts moved HSE06's vertical levels by 0.4 eV, and formation energies in both HSE06 and r²SCAN by 0.2, apart from two sites in Si₃N₄. Where we compared them, HSE06's gaps of such cells lay from about 1.5 eV under measured ones (SiO₂ and AlN) to about 1 over (Nb₂O₅), so whether a level near an edge is in a real film's gap isn't settled.", "check_against_measurements": "In HSE06, eleven vertical levels in amorphous oxides were 0.9 eV from measured absorption, photoemission and detrapping energies (root mean square), which misses our bar of 0.6, though an absorption also has the attraction that these leave out. The error in a change was 1.2 eV, against 2.1 for predicting none. HSE06's thermodynamic levels in two silicate glasses failed against redox potentials in melts: under 80% of pairs were in order, and changes were worse than predicting none. A melt compensates each charge and these cells don't, and the errors follow the defect's charge, by about 1 eV for each unit.", "definitions": "A level is the Fermi level at which two relaxed charges are equal in energy, whatever barrier lies between them. A vertical level keeps the atoms of its first charge, and has no attraction between electron and hole. Each method's edges are its own highest filled and lowest empty levels of the same cell with nothing added. They can be tail states, and they and the film's own traps can lie on the miscoordinated atoms that a fast quench leaves. U is the level at which a charge gains an electron less that at which it loses one. It is given only at sites where every carrier is on or beside the defect, so its mean needn't be the difference of the mean levels. A carrier counts as spread if under about half of it lies in a sphere of 15 atoms' volume. So small a cell can't hold a shallow, hydrogen-like state. A state with no unpaired electron is spin-restricted. Each method has its own state of each charge, which is the lowest that it found, except that one with a spread carrier has to be 0.7 eV lower to count, and one with a carrier trapped elsewhere 0.5 eV. Charges that weren't tried can be lower, as the film itself can trap further carriers. A bond is any contact within 0.45 Å of the covalent radii's sum that no third atom bridges at over 80°. Formation energies have the Fermi level at the method's own valence edge, and exchange atoms with H₂ molecules and O₂ molecules. They leave out what the glass itself gained, where undoing the defect shows a gain. An atom's spin or share is that in its Voronoi cell.", "charges_tried": ["+1", "0", "−1"], "site": "6 of 6", "place_angstrom": [5.87, 5.89, 0.74], "bonds_of_the_O_that_was_there_in_r2scan": "Te at 1.94, Te at 1.98 Å", "the_host_cells_atoms_by_number_of_bonds_in_r2scan": {"O": {"1": 6, "2": 59, "3": 3}, "Te": {"3": 7, "4": 23, "5": 4}}, "structure_before_relaxing_made_from_the_r2scan_host": {"lattice_angstrom": [[11.893, 0.335, 0.009], [0.335, 11.0, 0.235], [0.012, 0.231, 12.333]], "positions_angstrom": {"O1": [7.55, 8.55, 1.08], "O2": [6.77, 0.76, 7.57], "O3": [0.49, 6.57, 5.17], "O4": [11.77, 10.83, 11.58], "O5": [7.14, 11.31, 1.65], "O6": [11.79, 1.25, 8.59], "O7": [9.92, 4.62, 5.18], "O8": [5.36, 3.52, 10.26], "O9": [9.12, 1.61, 8.93], "O10": [6.45, 7.18, 3.12], "O11": [2.31, 1.28, 10.06], "O12": [8.0, 2.45, 2.32], "O13": [5.99, 5.73, 5.47], "O14": [1.18, 7.8, 7.3], "O15": [2.62, 2.95, 5.1], "O16": [2.37, 4.57, 7.22], "O17": [4.67, 8.47, 11.64], "O18": [0.33, 5.23, 8.66], "O19": [9.49, 1.94, 4.45], "O20": [5.15, 10.5, 9.87], "O21": [4.75, 3.03, 7.01], "O22": [12.02, 5.08, 3.08], "O23": [9.6, 10.71, 3.03], "O24": [7.17, 8.66, 9.95], "O25": [8.67, 8.79, 7.75], "O26": [10.53, 3.58, 7.85], "O27": [7.69, 4.19, 4.2], "O28": [2.49, 6.7, 11.8], "O29": [4.27, 6.38, 3.49], "O30": [3.87, 4.59, 1.78], "O31": [3.88, 9.08, 4.12], "O32": [2.95, 2.08, 1.41], "O33": [7.34, 9.42, 3.81], "O34": [8.97, 10.5, 5.77], "O35": [11.97, 7.04, 1.03], "O36": [1.68, 7.37, 3.15], "O37": [3.4, 7.02, 5.8], "O38": [10.39, 8.61, 10.47], "O39": [5.71, 2.93, 1.18], "O40": [11.02, 10.19, 7.47], "O41": [11.5, 9.58, 4.54], "O42": [5.98, 11.1, 5.32], "O43": [7.02, 6.63, 7.92], "O44": [2.05, 9.34, 12.25], "O45": [8.48, 6.97, 4.86], "O46": [4.93, 9.66, 1.68], "O47": [6.75, 1.27, 10.22], "O48": [10.68, 5.1, 12.23], "O49": [0.17, 1.71, 5.9], "O50": [1.97, 10.31, 7.0], "O51": [6.76, 5.85, 10.38], "O52": [2.38, 4.11, 10.01], "O53": [2.14, 0.41, 4.41], "O54": [8.4, 6.03, 1.86], "O55": [5.5, 9.28, 7.5], "O56": [9.94, 6.26, 7.27], "O57": [1.45, 4.14, 0.64], "O58": [4.45, 5.66, 8.64], "O59": [4.56, 1.49, 11.74], "O60": [11.83, 10.4, 1.81], "O61": [11.96, 3.03, 10.88], "O62": [12.06, 2.37, 2.12], "O63": [8.02, 4.12, -0.04], "O64": [9.77, 2.14, 0.13], "O65": [2.4, 10.34, 2.27], "O66": [8.94, 10.88, 11.44], "O67": [3.01, 8.86, 9.11], "Te68": [5.48, 11.16, 7.09], "Te69": [7.69, 6.2, 12.4], "Te70": [3.32, 7.79, 0.53], "Te71": [5.19, 7.44, 4.88], "Te72": [11.39, 11.17, 3.56], "Te73": [8.03, 11.14, 4.19], "Te74": [7.47, 2.13, 0.58], "Te75": [11.85, 6.94, 3.16], "Te76": [4.01, 3.16, 0.29], "Te77": [0.59, 5.75, 12.0], "Te78": [1.16, 2.48, 9.3], "Te79": [8.04, 5.36, 5.77], "Te80": [1.28, 10.76, 0.58], "Te81": [9.39, 3.54, 3.5], "Te82": [11.35, 5.13, 6.92], "Te83": [6.1, 4.81, 8.95], "Te84": [4.83, 1.62, 9.88], "Te85": [1.46, 3.27, 2.43], "Te86": [3.81, 4.18, 5.95], "Te87": [10.31, 9.65, 11.97], "Te88": [1.27, 9.33, 8.45], "Te89": [10.04, 9.01, 6.4], "Te90": [10.11, 3.62, 11.16], "Te91": [8.23, 7.83, 2.92], "Te92": [1.81, 8.01, 5.26], "Te93": [4.98, 8.68, 9.41], "Te94": [2.32, 5.6, 8.85], "Te95": [10.45, 1.68, 7.33], "Te96": [3.95, 10.72, 3.24], "Te97": [8.3, 7.42, 9.07], "Te98": [8.28, 11.15, 9.47], "Te99": [6.38, 9.96, 0.51], "Te100": [1.98, 1.24, 6.09], "Te101": [5.51, 5.2, 2.56], "H102": [5.87, 5.89, 0.74]}}, "gap_in_hse06_ev": 3.91, "gap_in_r2scan_ev": 3.09, "levels": [{"charges": "+1/0", "above_valence_edge_in_hse06_ev": 3.15, "below_conduction_edge_in_hse06_ev": 0.75, "above_valence_edge_in_r2scan_ev": 2.5, "notes_on_hse06": ["Here the spin changes on the atoms beside the H, and hardly on the H itself."]}, {"charges": "0/−1", "above_valence_edge_in_hse06_ev": 1.58, "below_conduction_edge_in_hse06_ev": 2.33, "above_valence_edge_in_r2scan_ev": 1.18, "notes_on_hse06": ["Here the spin changes on the atoms beside the H, and hardly on the H itself."]}, {"charges": "+1/−1", "above_valence_edge_in_hse06_ev": 2.37, "below_conduction_edge_in_hse06_ev": 1.54, "above_valence_edge_in_r2scan_ev": 1.84}], "vertical_levels": [{"from_charge": "0", "to_charge": "+1", "above_valence_edge_in_hse06_ev": 0.55, "below_conduction_edge_in_hse06_ev": 3.36}, {"from_charge": "0", "to_charge": "−1", "above_valence_edge_in_hse06_ev": 2.9, "below_conduction_edge_in_hse06_ev": 1.01}, {"from_charge": "−1", "to_charge": "0", "above_valence_edge_in_hse06_ev": 0.62, "below_conduction_edge_in_hse06_ev": 3.29}], "u_by_charge_in_hse06_ev": {"0": -1.58}, "gained_by_the_glass_itself_in_hse06_ev": 0.15, "states_in_hse06": [{"charge": "+1", "unpaired_electrons": 0, "lowest_of_the_charges_tried_at_fermi_levels": "below 2.37 eV", "formation_energy_in_hse06_ev": -0.59, "formation_energy_in_r2scan_ev": 0.03, "correction_included_in_hse06_ev": -0.01, "bonds_of_the_added_H": "Te at 1.66 Å", "unpaired_electrons_tried_in_either_method": [0], "starts": {"HSE06": 1, "r²SCAN": 12}, "largest_force_ev_per_angstrom": 0.047, "relaxed_positions_of_atoms_that_moved_over_0.15_angstrom": {"O3": [0.31, 6.57, 5.14], "O4": [11.89, 10.63, 11.57], "O7": [10.11, 4.17, 5.33], "O8": [5.27, 3.39, 10.04], "O10": [6.49, 8.3, 3.63], "O12": [7.87, 2.54, 2.28], "O13": [6.15, 5.83, 5.18], "O15": [2.74, 3.04, 5.27], "O16": [2.27, 4.5, 7.35], "O17": [4.79, 7.93, 11.81], "O18": [0.19, 5.31, 8.69], "O19": [8.44, 2.12, 4.8], "O20": [5.09, 10.29, 10.18], "O21": [4.77, 2.99, 7.21], "O22": [11.85, 5.1, 3.04], "O23": [10.21, 11.75, 3.4], "O24": [7.2, 8.48, 9.69], "O25": [9.04, 8.86, 7.77], "O27": [8.06, 4.76, 3.84], "O28": [2.33, 6.7, 11.89], "O29": [4.54, 6.53, 3.36], "O30": [3.89, 4.79, 1.57], "O33": [9.04, 9.34, 3.48], "O34": [9.14, 10.63, 5.81], "O37": [3.21, 6.77, 5.61], "O38": [10.44, 8.38, 10.64], "O40": [11.26, 10.24, 7.3], "O41": [11.62, 9.62, 4.45], "O42": [6.31, 10.85, 5.25], "O43": [7.29, 6.76, 7.42], "O44": [2.34, 9.37, 12.27], "O45": [8.59, 7.16, 4.97], "O50": [2.14, 10.32, 7.02], "O51": [6.83, 5.62, 9.89], "O52": [2.19, 4.16, 10.1], "O53": [2.49, 0.52, 4.53], "O54": [6.51, 5.82, 1.64], "O56": [9.88, 6.1, 7.12], "O58": [4.62, 5.44, 8.13], "O61": [11.81, 2.97, 10.9], "O63": [7.82, 4.17, -0.19], "O64": [9.55, 2.23, 0.07], "O65": [2.4, 10.46, 2.37], "O66": [9.05, 10.79, 11.33], "Te68": [5.57, 11.16, 6.89], "Te69": [6.81, 6.0, 11.91], "Te70": [3.34, 7.64, 0.64], "Te72": [12.04, 11.22, 3.58], "Te73": [8.46, 11.3, 4.14], "Te79": [7.98, 5.6, 5.83], "Te80": [1.37, 10.68, 0.48], "Te81": [9.32, 3.39, 3.67], "Te82": [11.26, 4.93, 6.75], "Te83": [6.05, 4.36, 8.63], "Te84": [4.77, 1.36, 9.9], "Te86": [3.84, 4.29, 6.25], "Te89": [10.21, 9.11, 6.24], "Te94": [2.02, 5.6, 8.9], "Te97": [8.43, 7.37, 8.82], "Te100": [2.09, 1.32, 6.16], "Te101": [5.36, 4.88, 2.78], "H102": [5.28, 5.08, -0.49]}}, {"charge": "0", "unpaired_electrons": 1, "carriers": "on or beside the defect", "formation_energy_in_hse06_ev": 2.57, "formation_energy_in_r2scan_ev": 2.53, "bonds_of_the_added_H": "Te at 1.66 Å", "atoms_with_most_spin": [{"atom": "Te69", "spin": 0.54, "from_the_added_atom_angstrom": 1.7, "bonds": "H at 1.66, O at 1.95, O at 2.37 Å"}, {"atom": "O51", "spin": 0.13, "from_the_added_atom_angstrom": 2.6, "bonds": "Te at 1.88, Te at 2.37, Te at 2.39 Å"}], "other_minima": [{"uncorrected_energy_over_this_in_hse06_ev": -0.26, "unpaired_electrons": 1, "carriers": "some trapped elsewhere in the film"}], "unpaired_electrons_tried_in_either_method": [1], "starts": {"HSE06": 2, "r²SCAN": 20}, "largest_force_ev_per_angstrom": 0.043, "relaxed_positions_of_atoms_that_moved_over_0.15_angstrom": {"O1": [7.44, 8.48, 1.35], "O2": [6.42, 1.01, 7.82], "O3": [0.02, 6.54, 5.12], "O4": [11.96, 10.65, 11.58], "O7": [9.94, 4.14, 5.31], "O8": [5.54, 3.35, 10.1], "O10": [6.61, 8.47, 3.99], "O11": [2.14, 1.32, 10.29], "O12": [7.84, 2.45, 2.3], "O13": [6.25, 5.96, 5.04], "O14": [0.86, 7.9, 7.21], "O15": [2.24, 3.25, 5.34], "O16": [3.0, 3.93, 7.77], "O17": [4.85, 7.83, 12.1], "O18": [0.46, 5.17, 8.33], "O19": [8.38, 2.07, 4.78], "O20": [4.94, 10.35, 10.16], "O21": [4.82, 2.5, 6.28], "O22": [11.62, 5.04, 2.94], "O23": [10.27, 11.68, 3.54], "O24": [7.23, 8.39, 9.72], "O25": [9.05, 8.78, 7.78], "O26": [10.66, 3.49, 7.89], "O27": [8.05, 4.71, 3.79], "O28": [2.29, 6.78, 11.79], "O29": [4.45, 6.7, 3.42], "O30": [3.88, 5.02, 1.44], "O31": [4.1, 9.29, 4.35], "O32": [2.86, 2.29, 1.42], "O33": [9.18, 9.17, 3.48], "O34": [9.08, 10.58, 5.85], "O35": [11.84, 7.1, 0.98], "O36": [1.55, 6.94, 3.18], "O37": [2.63, 6.11, 6.05], "O38": [10.78, 8.25, 10.71], "O39": [5.53, 3.09, 1.22], "O40": [11.15, 10.33, 7.4], "O41": [11.82, 9.57, 4.52], "O42": [6.49, 11.22, 5.28], "O43": [7.3, 6.66, 7.46], "O44": [2.45, 9.42, 12.3], "O45": [8.74, 7.04, 5.01], "O47": [6.7, 0.95, 10.36], "O49": [0.11, 1.59, 5.82], "O50": [1.97, 10.36, 6.82], "O51": [7.31, 5.43, 9.87], "O52": [2.09, 4.24, 10.2], "O53": [2.52, 0.74, 4.49], "O54": [4.35, 3.81, 3.84], "O55": [5.59, 9.46, 7.55], "O56": [9.9, 5.97, 7.11], "O57": [1.3, 4.27, 0.62], "O58": [4.63, 5.77, 9.03], "O60": [11.99, 10.42, 1.81], "O61": [11.68, 2.99, 10.9], "O63": [7.79, 4.25, 0.05], "O64": [9.44, 2.25, 0.06], "O65": [2.45, 10.44, 2.44], "O66": [9.14, 10.58, 11.11], "O67": [3.07, 8.74, 8.67], "Te68": [5.49, 11.49, 6.79], "Te69": [6.73, 6.09, 12.07], "Te70": [3.26, 7.57, 0.72], "Te71": [5.19, 7.62, 4.93], "Te72": [12.11, 11.17, 3.61], "Te73": [8.43, 11.31, 4.2], "Te74": [7.36, 2.27, 0.54], "Te75": [11.63, 6.91, 3.04], "Te77": [0.47, 5.86, 11.9], "Te78": [1.05, 2.49, 9.44], "Te80": [1.43, 10.7, 0.52], "Te81": [9.31, 3.33, 3.64], "Te82": [11.35, 4.89, 6.71], "Te83": [6.03, 4.6, 8.76], "Te84": [4.84, 1.38, 9.91], "Te85": [1.32, 3.45, 2.39], "Te87": [10.47, 9.51, 11.97], "Te88": [1.27, 9.42, 8.28], "Te89": [10.22, 9.1, 6.3], "Te90": [9.91, 3.77, 11.15], "Te91": [8.16, 7.71, 3.14], "Te92": [1.65, 7.52, 5.34], "Te93": [4.96, 8.74, 9.16], "Te94": [2.36, 5.43, 8.73], "Te96": [4.1, 10.8, 3.25], "Te97": [8.44, 7.27, 8.85], "Te99": [6.38, 9.84, 0.61], "Te101": [5.26, 4.99, 2.75], "H102": [5.35, 5.09, -0.81]}}, {"charge": "−1", "unpaired_electrons": 0, "carriers": "on or beside the defect", "lowest_of_the_charges_tried_at_fermi_levels": "above 2.37 eV", "formation_energy_in_hse06_ev": 4.14, "formation_energy_in_r2scan_ev": 3.71, "correction_included_in_hse06_ev": 0.15, "bonds_of_the_added_H": "Te at 1.65 Å", "unpaired_electrons_tried_in_either_method": [0, 2], "starts": {"HSE06": 1, "r²SCAN": 35}, "largest_force_ev_per_angstrom": 0.029, "relaxed_positions_of_atoms_that_moved_over_0.15_angstrom": {"O1": [7.43, 8.51, 1.39], "O2": [6.36, 1.03, 7.84], "O3": [0.02, 6.55, 5.12], "O4": [11.96, 10.69, 11.56], "O7": [10.0, 4.04, 5.41], "O8": [5.63, 3.3, 10.07], "O9": [9.03, 1.47, 8.86], "O10": [6.64, 8.5, 4.04], "O11": [2.0, 1.23, 10.4], "O13": [6.28, 5.97, 5.06], "O14": [0.87, 7.89, 7.2], "O15": [2.17, 3.27, 5.4], "O16": [3.01, 3.93, 7.81], "O17": [4.86, 7.85, 12.13], "O18": [0.48, 5.15, 8.41], "O19": [8.35, 2.07, 4.81], "O20": [5.0, 10.31, 10.15], "O21": [4.73, 2.44, 6.22], "O22": [11.61, 5.05, 2.96], "O23": [10.29, 11.67, 3.62], "O24": [7.18, 8.35, 9.64], "O25": [9.2, 8.76, 7.91], "O26": [10.7, 3.48, 7.95], "O27": [8.15, 4.74, 3.83], "O28": [2.29, 6.83, 11.81], "O29": [4.54, 6.73, 3.35], "O30": [3.86, 4.99, 1.46], "O31": [4.1, 9.31, 4.36], "O32": [2.85, 2.32, 1.38], "O33": [9.2, 9.2, 3.46], "O35": [11.84, 7.13, 1.0], "O36": [1.55, 6.94, 3.19], "O37": [2.67, 6.1, 5.94], "O38": [10.95, 8.2, 10.78], "O39": [5.52, 3.1, 1.27], "O40": [11.17, 10.39, 7.35], "O41": [11.88, 9.52, 4.44], "O42": [6.45, 11.22, 5.28], "O43": [7.35, 6.82, 7.32], "O44": [2.46, 9.47, 12.3], "O45": [8.79, 7.07, 5.0], "O47": [6.73, 0.91, 10.38], "O48": [10.53, 5.21, 12.26], "O49": [0.12, 1.57, 5.86], "O50": [2.01, 10.36, 6.85], "O51": [7.45, 5.29, 9.5], "O52": [2.15, 4.2, 10.28], "O53": [2.52, 0.76, 4.52], "O54": [4.18, 3.87, 3.85], "O55": [5.6, 9.43, 7.54], "O56": [9.92, 5.99, 7.16], "O57": [1.28, 4.31, 0.64], "O58": [4.67, 5.73, 9.08], "O60": [11.98, 10.46, 1.79], "O61": [11.61, 3.07, 10.9], "O63": [7.83, 4.24, -0.01], "O64": [9.43, 2.27, 0.02], "O65": [2.44, 10.46, 2.47], "O66": [9.18, 10.46, 11.03], "O67": [3.08, 8.7, 8.68], "Te68": [5.44, 11.46, 6.8], "Te69": [6.71, 6.2, 12.33], "Te70": [3.26, 7.61, 0.73], "Te71": [5.19, 7.62, 4.9], "Te72": [12.13, 11.15, 3.61], "Te73": [8.43, 11.31, 4.22], "Te74": [7.41, 2.34, 0.55], "Te75": [11.62, 6.92, 3.07], "Te77": [0.45, 5.89, 11.9], "Te78": [0.99, 2.44, 9.5], "Te79": [8.06, 5.54, 5.83], "Te80": [1.43, 10.75, 0.49], "Te81": [9.36, 3.33, 3.72], "Te82": [11.37, 4.89, 6.78], "Te83": [5.99, 4.52, 8.66], "Te84": [4.88, 1.36, 9.94], "Te85": [1.32, 3.46, 2.39], "Te87": [10.52, 9.49, 11.97], "Te88": [1.33, 9.38, 8.28], "Te89": [10.22, 9.1, 6.36], "Te90": [9.83, 3.88, 11.15], "Te91": [8.17, 7.74, 3.14], "Te92": [1.66, 7.53, 5.3], "Te93": [5.02, 8.69, 9.16], "Te94": [2.38, 5.38, 8.83], "Te96": [4.09, 10.83, 3.26], "Te97": [8.4, 7.17, 8.86], "Te98": [8.23, 11.01, 9.37], "Te99": [6.37, 9.88, 0.65], "Te100": [1.96, 1.37, 6.18], "Te101": [5.27, 4.92, 2.74], "H102": [5.53, 5.21, -0.9]}}]}